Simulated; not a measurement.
{"formula": "CuAu3Zn2", "space_group": "Cmmm", "property": "Mössbauer parameters", "of": {"nucleus": "197Au"}, "method": {"name": "r²SCAN", "program": "dft", "known_error": "Those of linear gold(I) were 11 to 38% too small, and those of square-planar gold(III) up to 1.9 mm/s off, most of all where the measured one is near zero."}, "notes": ["Spin–orbit coupling is left out, which can move the gradients at and beside Au. In our tests it moved some heavy elements' by next to nothing, and Bi's in Bi₂Se₃ by over half.", "Where the asymmetry is near 1, the signs and Vzz's axis say little."], "caution": "Some of these results are doubtful; see the notes after them.", "values": {"sites": {"Au1": {"isomer_shift_mm_per_s": null, "quadrupole_splitting_mm_per_s": 0.31, "Vzz_1e21_V_per_m2": 2.63, "asymmetry": 0.81, "Vzz_axis": "along a"}, "Au2": {"isomer_shift_mm_per_s": null, "quadrupole_splitting_mm_per_s": 0.31, "Vzz_1e21_V_per_m2": 2.88, "asymmetry": 0.11, "Vzz_axis": "towards a neighbouring Zn"}}}, "structure": {"cell": {"a": 4.425, "b": 13.269, "c": 6.216}, "sites": [["Cu", "4i", 0, 0.1674, 0], ["Au", "4k", 0, 0, 0.2474], ["Au", "8n", 0, 0.3324, 0.2477], ["Zn", "2b", 0.5, 0, 0], ["Zn", "2c", 0.5, 0, 0.5], ["Zn", "4j", 0, 0.1659, 0.5]], "relaxed_in": "r²SCAN", "starting_structure": "a calculated one from the Alexandria database"}, "ground_state": {"method": "r²SCAN", "program": "dft", "energy_above_hull_meV_per_atom": 6, "magnetic_order": "none"}, "notes_on_the_results": {"notes": ["The parameters are for atoms at rest. Velocities are for the γ ray of 77.3 keV. The splitting has the sign of eQVzz, for the ground level's tabulated quadrupole moment Q of +547 mb (Stone, IAEA, INDC(NDS)-0833, 2021). A site's number counts its element's sites in the structure's order.", "At Au1 the isomer shift comes out as +1.91 mm/s.", "At Au1, a coarser mesh of k-points changes the quadrupole splitting by 0.02 mm/s.", "At Au2 the isomer shift comes out as +1.77 mm/s.", "At Au2, a coarser mesh of k-points changes the quadrupole splitting by 0.05 mm/s.", "By Löwdin's projections in the DFT code, Au1's d orbitals hold 9.79 electrons, and dxy + dx²−y² − (dxz + dyz)/2 − dz² is 0.00, with z along the axis of Vzz; Au2's d orbitals hold 9.78 electrons, and dxy + dx²−y² − (dxz + dyz)/2 − dz² is 0.00, with z along the axis of Vzz. These counts move charge from anions to cations, so they compare only between sites with like neighbours, and to about 0.03 electron. A positive imbalance makes Vzz more positive, but uneven p orbitals, which aren't counted, often outweigh it.", "The isomer shift is against a source in Pt, from the density at the nucleus by a straight line that is fitted to the measured shifts of 12 sites. It misses those by nearly a fifth of their range, so the shift isn't given as a value."]}, "run_times": {"this_property": ["r²SCAN single point with electric field gradients (12 atoms, 1,050 k-points): 76 s on 4 vCPUs (Intel Xeon).", "r²SCAN single point with electric field gradients on a coarser k-mesh as a check (12 atoms, 480 k-points): 25 s on 4 vCPUs (Intel Xeon).", "r²SCAN single point (12 atoms, 480 k-points): 63 s on 4 vCPUs (AMD EPYC).", "Together these used 11 vCPU-minutes."]}}